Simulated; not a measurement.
{"formula": "Sc3ZrN3", "space_group": "I-43m", "property": "band gap", "method": {"name": "HSE06, without phonons or spin–orbit coupling", "program": "dft", "known_error": "In our tests HSE06 closed several narrow gaps, of up to 0.3 eV, and an optical one of 0.75 eV. A zero can also be false where the real crystal has a lower symmetry."}, "notes": ["The calculation keeps the crystal's symmetry, so it could miss a gap that needs orbitals or charges to order, or atoms to pair."], "values": {"band_gap_eV": 0.0}, "structure": {"cell": {"a": 9.076}, "sites": [["Sc", "24g", 0.1254, 0.1254, 0.3859], ["Zr", "8c", 0.3688, 0.3688, 0.3688], ["N", "24g", 0.1253, 0.1253, 0.6272]], "relaxed_in": "r²SCAN", "starting_structure": "a calculated one from the Alexandria database"}, "ground_state": {"method": "r²SCAN", "program": "dft", "energy_above_hull_meV_per_atom": 51, "band_gap_eV": 0.0, "magnetic_order": "none"}, "run_times": {"this_property": ["HSE06 single point with band energies (28 atoms, 4×4×4 k-mesh, bands at 3 k-points): 3.2 min on 16 vCPUs (AMD EPYC)."]}}